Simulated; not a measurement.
{"formula": "YPuI6", "space_group": "C2", "property": "refractive index and optical absorption", "method": {"name": "r²SCAN+rVV10 by independent particles, moved to HSE06's gap, without excitons, local fields, phonons or spin–orbit coupling", "program": "dft", "known_error": "We have no test on magnets, and in our tests on 54 other crystals with direct gaps over 1.2 eV, it missed the refractive index measured below the gap by 3% on average."}, "notes": ["Spin–orbit coupling, which is left out, splits a partly filled f shell, and may change the gap and this spectrum markedly.", "The onsets share the error of HSE06's gap. We have no test on such magnets, and in our tests on four magnetic dioxides of actinides HSE06 missed the measured gap by 0.3 eV on average.", "Coordinates of k are in the reciprocal axes of the conventional cell.", "The remaining notes are on the crystal's structure and ground state.", "A partly filled 5f shell has several states in r²SCAN, and a calculation can end in one that is up to 0.1 eV per atom above the lowest, with another gap and another ranking of the magnetic orders.", "r²SCAN puts the filled 5f levels of plutonium too high and the empty ones too low, so the real gap may be much wider than r²SCAN's, as it was by 1.5 to 2 eV in our tests of three dioxides.", "With spin–orbit coupling a gap in r²SCAN+rVV10 is usually too narrow, so it needn't be nearer the real one than the gap without.", "r²SCAN+rVV10 can choose the wrong magnetic order, or give one to a crystal that really has none."], "caution": "The crystal's structure or ground state is in some doubt; see the notes after the results.", "values": {"refractive_index_at_long_wavelengths": 1.98, "electronic_permittivity": 3.93, "refractive_index_at_589_nm": 2.04, "refractive_index_at_589_nm_by_polarisation": {"nearly perpendicular to the ab plane": 2.01, "at 6° from a": 2.06, "along b": 2.06}, "birefringence_at_long_wavelengths": 0.042, "birefringence_at_589_nm": 0.053, "abbe_number": 21, "onset_of_direct_absorption_at_1_per_μm_eV": 3.02, "onset_above_band_gap_eV": 0.33, "onset_of_direct_absorption_at_10_per_μm_eV": 4.64, "direct_absorption_at_589_nm_per_μm": 0, "efficiency_of_an_ideal_solar_cell_0.5_μm_thick_by_direct_absorption_percent": 2.6}, "structure": {"cell": {"a": 7.626, "b": 13.133, "c": 7.428, "beta": 110.02}, "sites": [["Y", "2a", 0, 0, 0], ["Pu", "2a", 0, 0.3328, 0], ["I", "4c", 0.2428, 0.1635, 0.2543], ["I", "4c", 0.2418, 0.9986, 0.7508], ["I", "4c", 0.2479, 0.8388, 0.2516]], "relaxed_in": "r²SCAN+rVV10", "starting_structure": "a calculated one from the Open Quantum Materials Database"}, "ground_state": {"method": "r²SCAN+rVV10", "program": "dft", "energy_above_hull_meV_per_atom": 8, "magnetic_order": "ferromagnetic", "kind_of_order_is_decided_in_this_method": false}, "notes_on_the_results": {"notes": ["Every transition is moved up by 1.80 eV, which makes the least direct gap 2.81 eV, as in HSE06. The band gap in HSE06 is 2.69 eV, and without phonons nothing is absorbed between the two.", "The transition across r²SCAN+rVV10's least direct gap, at the zone-boundary point k = (0, 1, 0), is forbidden or nearly so: its Kane energy 2|p|²/m is under 0.01 eV. The first transition at that point whose mean Kane energy is 1 eV or more lies 2.92 eV higher.", "The polarisations' onsets lie close together: their spread, from where one reaches 1 per μm to where all do, is 0.07 eV.", "Up to 10 eV, the mean ε₂, smoothed by 0.1 eV, has peaks of 5.4 at 6.0 eV, 4.8 at 7.8 eV and 6.0 at 9.1 eV.", "Sunlight (AM1.5G) offers 4.1 mA/cm² above the band gap of 2.69 eV, of which a film 500 nm thick on a mirror, with no reflection at its front, absorbs 1.2 by direct transitions. With only the radiative loss of a perfect absorber with that gap, a film's efficiency would be 2.6%. That is as uncertain as the absorption near the edge.", "The shift exceeds the gap that it corrects, so the strength of the absorption near the edge is uncertain. Where that absorption is strong, the index is uncertain too, even at long wavelengths. In a magnet one shift for all transitions is crude, and those within an ion's own shell, which colour many such crystals, are missing. Local fields would lower the index and the absorption most for light polarised perpendicular to its layers. In our tests on four layered semiconductors, that index less the one within the layers was 0.2 to 0.6 too high, so a large birefringence may be half the real one, and a small one many times too small or of the wrong sign. With Pu, spin–orbit coupling could lower the edge by anything from almost nothing to about 1.2 eV, and no value from this spectrum is corrected for that. If p, d or f levels of Pu and I form a band edge, spin–orbit coupling mixes them, which can brighten a weak or forbidden transition, though not one that parity forbids. r²SCAN+rVV10 misplaces the f levels of Pu, so the transitions from or to them are unreliable.", "The remaining notes are on the crystal's structure and ground state.", "The ground state's moments on plutonium are the spins alone, without the orbital moments that spin–orbit coupling brings. The real moments on plutonium, and their order, may be quite different, or they may vanish.", "The magnetic order is undecided, since the lowest states are too close to rank with confidence."]}, "run_times": {"this_property": ["HSE06 single point with band energies, 2 runs (8 atoms, 3×3×3 k-mesh, bands at 6 k-points, spin-polarised): 11 min each on 16 vCPUs (Intel Xeon).", "PBEsol+U single point, 2 runs (8 atoms, 8 k-points, spin-polarised): 25 to 40 s each on 4 vCPUs (Intel Xeon).", "PBEsol+U search for the lowest filling of the orbitals (8 atoms, 8 k-points, spin-polarised, light settings): 2.4 min on 4 vCPUs (Intel Xeon).", "r²SCAN+rVV10 single point with independent-particle optics, 2 runs (8 atoms, 150 k-points, spin-polarised): 5.9 min (1 k-point for the optics, 33 empty bands) and 15 min (75 empty bands, k·p interpolation between the k-points) on 16 vCPUs (Intel Xeon).", "Together these used 12 vCPU-hours."]}}